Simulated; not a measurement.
{"series": "one dangling bond's passivants (at H104, a dangling bond on Si, backed by three Si) in a stack of HfO₂/SiO₂ on Si(001), by the passivant", "what_changes": "the passivant", "about": "These values are gathered from the members' own records, and the series may have further members that aren't given here. A pair of members is compared in the methods that have both. The methods disagree on it if two put it in opposite orders, each by more than any stated margin, and it's otherwise too close to tell if one is within that margin. Signs are counted likewise. A percentage is null where the mean size is within the margin. Agreement between methods doesn't show that they're right.", "quantities": [{"quantity": "the binding energy against the free atoms or radicals, in eV, with the Fermi level at mid-gap in Si", "methods_and_checks": ["Plane-wave PAW DFT, with waves that fade out about a cutoff of 510 eV and end at 561, the one k-point (¼, ¼, ¼) and 0.01 eV of Gaussian smearing. The meta-GGA r²SCAN and the screened hybrid HSE06 each relaxed all the atoms, at a fixed lattice. The learned potential PET-MAD proposed the forms. Each defect is in its lowest held charge, and a group such as OH is whole unless a note says otherwise. A layer's band edges are calculated apart, in the same functional on a k-mesh, and lined up by the potential at its inner atoms. They are the bulk material's, and lack a thin layer's confinement, though a monolayer's are those of the lone sheet. A crystal's have r²SCAN's shift from spin–orbit coupling, which nothing else has, and a glass's lie in the tails of its bands. Against 10 measured activation energies of H₂'s reaction with dangling bonds and of the H's loss, with zero-point terms, HSE06 was 0.35 eV off on average (16% of their size). That missed our marks, but beat predicting no change between like cases. The others' mean misses were: HISS 0.36 eV (17%), r²SCAN 0.39 eV (18%). At the Si and Ge of a channel, its barriers counted from H₂ in the gas were on average 0.33 eV too low (21%), and its energies to free an H atom 0.48 eV too high (18%). Some of the measured barriers count from H₂ dissolved in the oxide, which could move that first error by 0.1 eV (6%) either way. Those are all in Si, SiGe, SiC or SiO₂, and no other material's, passivant's or step's energy was checked. r²SCAN's anharmonic X–H stretches were on average 2.6% from 12 measured ones, some of them on free surfaces. That failed our check, as it did no better between like cases than predicting no change. Against 10 measured levels of dangling bonds at Si and SiC under SiO₂, HSE06 was 0.58 eV off on average (28% of the gap). That failed our check, as it did no better between like cases than predicting no change. On Si its +1/0 levels were on average 0.31 eV too low (28%), and its 0/−1 levels 0.13 eV too high (12%). On SiC those of a C adatom over a second-layer C, which may not be the measured centre, were 2.01 eV too high (62%). Against 46 measured levels of main-group defects in bulk crystals, placed in the middle of such stacks' channels, HSE06 gave a value for 43, and was 0.13 eV off on average (7% of the gap). That missed our marks, but beat predicting no change between like cases. Against 24 measured levels of transition metals placed likewise, HSE06 was 0.18 eV off on average (13% of the gap). That passed our check. Against 9 measured levels in insulators, which are less surely assigned, HSE06 gave a value for 7, and was 0.54 eV off on average (8% of the insulator's calculated gap), mostly too low. That missed our marks, but beat predicting no change between like cases. Against 36 measured valence offsets at insulators, HSE06 was 0.73 eV off on average (36% of their size), mostly too low. That missed our marks, but beat predicting no change between like cases. HSE06's isotropic hyperfine couplings were a median of 22% from 9 measured ones. That missed our marks, but beat predicting no change between like cases. For HfO₂/SiO₂ on Si(001), the HSE06 barrier for holes from Si into amorphous SiO₂, as a mean over its interfaces, is 0.61 eV (14%) under the median of 4 laboratories' measurements. For HfO₂/SiO₂ on Si(001), the HSE06 barrier for holes from amorphous HfO₂ into amorphous SiO₂, as a mean over its interfaces, is 0.54 eV (53%) under the median of 2 laboratories' measurements. For HfO₂/SiO₂ on Si(001), the HSE06 barrier for electrons from the valence edge of Si into amorphous SiO₂, as a mean over its interfaces, is 0.63 eV (15%) under the median of 2 laboratories' measurements. "], "members": [{"member": "F", "note": "The stack was built round an H atom at this site, so a larger passivant may have less room than one that was there as the insulator grew.", "HSE06": 5.66, "HISS": 5.76, "r²SCAN": 5.77}, {"member": "H", "HSE06": 3.45, "HISS": 3.5, "r²SCAN": 3.46}], "agreement": {"margin": 0.05, "all methods": {"on_each_member's_sign": {"agree": 2, "disagree": 0}, "on_each_pair's_order": {"agree": 1, "disagree": 0}}, "HISS against HSE06": {"on_each_member's_sign": {"agree": 2, "disagree": 0}, "on_each_pair's_order": {"agree": 1, "disagree": 0}, "mean_difference": 0.075, "mean_absolute_difference_as_percent_of_the_mean_size": 1.6, "mean_absolute_difference_in_changes_between_members_as_percent_of_their_mean_size": 2.3}, "r²SCAN against HSE06": {"on_each_member's_sign": {"agree": 2, "disagree": 0}, "on_each_pair's_order": {"agree": 1, "disagree": 0}, "mean_difference": 0.06, "mean_absolute_difference_as_percent_of_the_mean_size": 1.3, "mean_absolute_difference_in_changes_between_members_as_percent_of_their_mean_size": 4.5}}}, {"quantity": "the energy that passivation takes up, in eV, with atoms exchanged with their elements and the Fermi level at mid-gap in Si", "methods_and_checks": ["Plane-wave PAW DFT, with waves that fade out about a cutoff of 510 eV and end at 561, the one k-point (¼, ¼, ¼) and 0.01 eV of Gaussian smearing. The meta-GGA r²SCAN and the screened hybrid HSE06 each relaxed all the atoms, at a fixed lattice. The learned potential PET-MAD proposed the forms. Each defect is in its lowest held charge, and a group such as OH is whole unless a note says otherwise. A layer's band edges are calculated apart, in the same functional on a k-mesh, and lined up by the potential at its inner atoms. They are the bulk material's, and lack a thin layer's confinement, though a monolayer's are those of the lone sheet. A crystal's have r²SCAN's shift from spin–orbit coupling, which nothing else has, and a glass's lie in the tails of its bands. Against 10 measured activation energies of H₂'s reaction with dangling bonds and of the H's loss, with zero-point terms, HSE06 was 0.35 eV off on average (16% of their size). That missed our marks, but beat predicting no change between like cases. The others' mean misses were: HISS 0.36 eV (17%), r²SCAN 0.39 eV (18%). At the Si and Ge of a channel, its barriers counted from H₂ in the gas were on average 0.33 eV too low (21%), and its energies to free an H atom 0.48 eV too high (18%). Some of the measured barriers count from H₂ dissolved in the oxide, which could move that first error by 0.1 eV (6%) either way. Those are all in Si, SiGe, SiC or SiO₂, and no other material's, passivant's or step's energy was checked. r²SCAN's anharmonic X–H stretches were on average 2.6% from 12 measured ones, some of them on free surfaces. That failed our check, as it did no better between like cases than predicting no change. Against 10 measured levels of dangling bonds at Si and SiC under SiO₂, HSE06 was 0.58 eV off on average (28% of the gap). That failed our check, as it did no better between like cases than predicting no change. On Si its +1/0 levels were on average 0.31 eV too low (28%), and its 0/−1 levels 0.13 eV too high (12%). On SiC those of a C adatom over a second-layer C, which may not be the measured centre, were 2.01 eV too high (62%). Against 46 measured levels of main-group defects in bulk crystals, placed in the middle of such stacks' channels, HSE06 gave a value for 43, and was 0.13 eV off on average (7% of the gap). That missed our marks, but beat predicting no change between like cases. Against 24 measured levels of transition metals placed likewise, HSE06 was 0.18 eV off on average (13% of the gap). That passed our check. Against 9 measured levels in insulators, which are less surely assigned, HSE06 gave a value for 7, and was 0.54 eV off on average (8% of the insulator's calculated gap), mostly too low. That missed our marks, but beat predicting no change between like cases. Against 36 measured valence offsets at insulators, HSE06 was 0.73 eV off on average (36% of their size), mostly too low. That missed our marks, but beat predicting no change between like cases. HSE06's isotropic hyperfine couplings were a median of 22% from 9 measured ones. That missed our marks, but beat predicting no change between like cases. For HfO₂/SiO₂ on Si(001), the HSE06 barrier for holes from Si into amorphous SiO₂, as a mean over its interfaces, is 0.61 eV (14%) under the median of 4 laboratories' measurements. For HfO₂/SiO₂ on Si(001), the HSE06 barrier for holes from amorphous HfO₂ into amorphous SiO₂, as a mean over its interfaces, is 0.54 eV (53%) under the median of 2 laboratories' measurements. For HfO₂/SiO₂ on Si(001), the HSE06 barrier for electrons from the valence edge of Si into amorphous SiO₂, as a mean over its interfaces, is 0.63 eV (15%) under the median of 2 laboratories' measurements. "], "members": [{"member": "F", "note": "The stack was built round an H atom at this site, so a larger passivant may have less room than one that was there as the insulator grew.", "HSE06": -4.88, "HISS": -5.11, "r²SCAN": -4.91}, {"member": "H", "HSE06": -1.19, "HISS": -1.24, "r²SCAN": -1.12}], "agreement": {"margin": 0.05, "all methods": {"on_each_member's_sign": {"agree": 2, "disagree": 0}, "on_each_pair's_order": {"agree": 1, "disagree": 0}}, "HISS against HSE06": {"on_each_member's_sign": {"agree": 2, "disagree": 0}, "on_each_pair's_order": {"agree": 1, "disagree": 0}, "mean_difference": -0.14, "mean_absolute_difference_as_percent_of_the_mean_size": 4.6, "mean_absolute_difference_in_changes_between_members_as_percent_of_their_mean_size": 4.9}, "r²SCAN against HSE06": {"on_each_member's_sign": {"agree": 2, "disagree": 0}, "on_each_pair's_order": {"agree": 1, "disagree": 0}, "mean_difference": 0.02, "mean_absolute_difference_as_percent_of_the_mean_size": 1.6, "mean_absolute_difference_in_changes_between_members_as_percent_of_their_mean_size": 2.7}}}]}